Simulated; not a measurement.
{"formula": "HfSi2", "space_group": "Cmcm", "property": "Seebeck coefficient against doping and temperature", "of": {"carriers": "holes"}, "method": {"name": "Boltzmann equation at a constant relaxation time, on r²SCAN's bands with spin–orbit coupling", "program": "The DFT code and BoltzTraP2 26.3.1", "known_error": "In our tests on six undoped semimetals at 300 K, it had the wrong sign in four, and missed the measured coefficients by 9 to 177 μV/K. In later tests with the DFT code on ScAs and WSi₂, whose bands overlap by over 1 eV, it had the right signs, and missed their small coefficients by up to 7 μV/K. Our only test on a doped crystal whose bands overlap by over 0.1 eV in r²SCAN was Cu₃SbSe₄, which is really a semiconductor, and there it missed measured coefficients by up to 340 μV/K."}, "notes": ["Each mass is that of one parabolic band with as many holes and the same conductivity or Seebeck coefficient. Those are of the holes alone, and count the undoped crystal's own among them. The Seebeck mass is null where no such band was found.", "The values without an axis are for grains of all orientations side by side.", "While one sign of carrier conducts, the coefficient depends on how the relaxation time changes with energy, and not on its length. The second set of values has scattering in proportion to the density of states, which in doped crystals missed measurements by more, nearly always falling short, and sometimes had the wrong sign. Among undoped semimetals it had the measured sign in CoSi, NbP, NbAs, TaAs and ScAs, but on r²SCAN's bands not in Fe₂VAl.", "Doping only moves the Fermi level in the static crystal's bands, which is crude at 10²¹ per cm³. Phonon drag and polarons are left out, and whether the crystal can be so doped or so heated isn't calculated."], "caution": "Some of these results are doubtful; see the notes after them.", "values": {"seebeck_coefficient_microvolt_per_K": null}, "structure": {"cell": {"a": 3.655, "b": 14.587, "c": 3.642}, "sites": [["Hf", "4c", 0, 0.1058, 0.25], ["Si", "4c", 0, 0.4468, 0.25], ["Si", "4c", 0, 0.7498, 0.25]], "relaxed_in": "r²SCAN", "starting_structure": "a measured one from the Crystallography Open Database"}, "ground_state": {"method": "r²SCAN", "program": "dft", "energy_above_hull_meV_per_atom": 10, "magnetic_order": "none"}, "notes_on_the_results": {"notes": ["The interpolation misses further points by about 32 meV, which is more than our check allows. So the figures are only a guide, and aren't counted as this crystal's values.", "The undoped crystal's own electrons and holes change the coefficient by 10 μV/K or more up to 10²¹ per cm³ at 300 K, up to 10²¹ at 600 K and up to 10²¹ at 900 K, and the second set's often at heavier doping and lower temperature too. Those values, of which some even have their sign reversed, hang on the overlap, and on giving electrons and holes the same relaxation time.", "The bands have an overlap of 1.19 eV, against an overlap of 1.15 eV without spin–orbit coupling. A narrow gap or an overlap can change much with the method, and these results with it.", "Within 0.3 eV of their top, the valence bands have maxima at a point near k = (0.07, 1, 0) (2 valleys), at a point near k = (0.14, 0.44, 0) (2 valleys, 0.28 eV lower) and at a point near k = (0, 0, 0.1) (2 valleys, 0.29 eV lower). Here k is in the reciprocal axes of the conventional cell. Valleys with a barrier of under 15 meV between them count as one.", "BoltzTraP2 interpolated the bands from 811 k-points that symmetry leaves distinct, and misses further points in and around the overlap by about 32 meV.", "If the real crystal has a gap, even HSE06 may leave it too narrow or closed, since the structure was relaxed without one, which can move the bonds that set it.", "The undoped values hang on the overlap, and the coefficient above all on the assumption that electrons and holes have the same relaxation time. At 300, 600 and 900 K the two sets disagree even in its sign, so the bands alone don't settle it.", "No doping that was calculated gives the coefficient the carriers' own sign, so they have no power factor."]}, "run_times": {"this_property": ["r²SCAN+SOC single point with band energies, 4 runs (6 atoms, 512 k-points): from 11 s (bands at 79 k-points) to 21 s (bands at 286 k-points) on 16 vCPUs (AMD EPYC), summing to 68 s.", "BoltzTraP2, band interpolation and Boltzmann transport (6 atoms, 8 bands, 811 irreducible k-points): 32 s on 4 vCPUs (Intel Xeon).", "BoltzTraP2, band interpolation and search for valleys (6 atoms, 8 bands, 811 irreducible k-points): 29 s on 4 vCPUs (Intel Xeon).", "Together these used 22 vCPU-minutes."]}}